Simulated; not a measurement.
{"subject": "Segregation of Si in place of Al to the coincidence interface of RhAl(110) with O-terminated α-quartz SiO2(0001)", "series": ["Guests in place of Al at the coincidence interface of RhAl(110) with O-terminated α-quartz SiO2(0001), in which the guest changes", "Si in place of Al at the interfaces of RhAl (CsCl type), in which the other material or the faces that meet changes"], "method": "Plane-wave PAW r²SCAN, at a cutoff of 540 eV, with no spin–orbit coupling, zero-point energy or entropy. The periodic cell has 224 sites and one guest for every 1.25 nm² of the interface, 8.4 Å from its images. Its size is fixed, and its second interface, whose atoms are held, is 12.4 Å away across the RhAl. The learned potential PET-MAD proposed forms at the interface from 87 starts. r²SCAN relaxed 15 of those forms, mostly the likeliest to be lowest. The perfect crystal, in a cell of 128 sites, was searched likewise. Throughout, the perfect crystal included, the guest replaces one Al atom. It may prefer another sort of site, which isn't compared here. A guest beside a vacancy wasn't tried, and a large one may lie lower there. Nor was it tried on the sites of the SiO2 or inside that, where it may lie lower. Relaxations ran to 0.015 eV/Å, looser than the program's default, on 3 k-points with a Gaussian smearing of 0.25 eV. Each energy is a single point on 21 k-points, at a smearing of 0.15 eV, with a search for lower electronic states, extrapolated to no smearing. In those the program solves a few k-points and interpolates to the rest, which isn't its default, and the search's trials take a coarser mesh. The other cells' meshes are about as dense. The other methods are such single points on r²SCAN's lowest structures, scaled to their own volume of RhAl: PBEsol (510 eV, lengths × 0.9977) and RPBE (510 eV, lengths × 1.0142). Neighbours are an element's atoms up to 1.25 times as far as its nearest. A segregation energy is a form's energy less that of the guest's lowest form in the perfect crystal, so a negative one means that the interface binds it. Whether the guest would dissolve or precipitate isn't tested.", "known_errors": "In our tests on 6 cases at interfaces, twice the area moved the lowest segregation energy by 0.04 eV on average (8% of the mean size, and at most 0.11 eV), and the change in the work of separation by 0.07 eV on average (8% of the mean size, and at most 0.18 eV). Harder searches on other potentials found a form over 0.05 eV lower, in the bulk or at the interface, in none of 20 random cases, and on the faces in 4 of 20. None of those tests had a compound wire or SiO2. ", "lab_check": "Too few measurements could be compared to pass or fail our segregation energies at interfaces. Against the only one, a loosely measured enthalpy at Al's interface with Al₂O₃, r²SCAN bound the guest too weakly, by 57% of the measured size.", "clean_interface": {"method": "r²SCAN", "surface_cells_of_wire_and_partner": [10, 6], "angle_between_their_shortest_lattice_vectors_deg": 0.0, "wire_strain_percent": 0, "partner_principal_strains_percent": [0.9, -1.1], "wire_thickness_A": 12.4, "partner_thickness_A": 11.0, "wire_atoms_in_a_full_layer": 20, "wire_atoms_added_at_the_interface": 2, "wires_outer_layers": [{"atoms": 2, "spacing_from_the_partners_first_layer_A": 0.04}, {"atoms": 20, "spacing_from_the_partners_first_layer_A": 2.06}], "pairs_across_the_interface": {"Al-O": {"shortest_A": 1.72, "within_2.24_A": {"pairs_per_nm2": 12.8, "mean_A": 1.83}}, "Al-Si": {"shortest_A": 2.69, "within_2.78_A": {"pairs_per_nm2": 0.8, "mean_A": 2.69}}, "Rh-O": {"shortest_A": 2.26, "within_2.5_A": {"pairs_per_nm2": 2.4, "mean_A": 2.31}}, "Rh-Si": {"shortest_A": 3.27}}, "work_of_separation_J_m2": 5.13, "parted_face": "The faces keep the interface's own arrangement or number of atoms, so they aren't both perfect.", "work_of_adhesion_against_a_perfect_face_J_m2": 4.9, "work_of_parting_one_layer_within_the_wire_J_m2": 3.95, "bonds_that_the_partners_bare_face_formed_A": {"O-O": [1.37, 1.61, 1.61, 1.61, 1.62]}, "found_by": "learned potentials' searches over translations and the number of the wire's formula units, with the lowest forms relaxed in r²SCAN. The orientation and termination were chosen, and the interface was kept sharp.", "antisites": "The clean interface already has Rh on a site of the crystal's Al (1.0 Å from the plane). Sites here are named by their atoms in the clean cell. So a guest or vacancy in such an atom's place is really on the other sublattice, and its binding includes that antisite's removal, while the other element in its place restores the crystal's order."}, "in_the_perfect_crystal": [{"form": "in place of Al", "r²SCAN": {"site_without_the_guest": {"neighbours": "8 Rh at a mean 2.58 Å and 6 Al at a mean 2.98 Å", "Voronoi_volume_A3": 13.2}, "guest_to_neighbours_A": {"Rh": [2.53, 2.53, 2.53, 2.53, 2.53, 2.53, 2.53, 2.53], "Al": [3.0, 3.0, 3.0, 3.0, 3.0, 3.0]}, "guest_Voronoi_volume_A3": 12.7, "largest_move_of_the_host_A": 0.05, "guest_Bader_charge_e": 0.71}}], "at_the_interface": [{"form": "in place of Al, 0.9 Å from the plane", "such_places_per_nm2": 0.8, "r²SCAN": {"site_without_the_guest": {"neighbours": "1 O at a mean 1.76 Å", "Voronoi_volume_A3": 13.2}, "guest_to_neighbours_A": {"O": [1.69]}, "guest_Voronoi_volume_A3": 12.4, "largest_move_of_the_host_A": 0.14, "guest_Bader_charge_e": 1.29, "segregation_energy_eV": -0.85}}, {"form": "in place of Al, 3.3 Å from the plane", "such_places_per_nm2": 0.8, "r²SCAN": {"site_without_the_guest": {"neighbours": "8 Rh at a mean 2.55 Å and 5 Al at a mean 3.00 Å", "Voronoi_volume_A3": 12.9}, "guest_to_neighbours_A": {"Rh": [2.34, 2.45, 2.5, 2.51, 2.52, 2.55, 2.56, 2.58], "Al": [2.93, 2.95, 3.0, 3.01, 3.22]}, "guest_Voronoi_volume_A3": 12.4, "largest_move_of_the_host_A": 0.09, "guest_Bader_charge_e": 0.9, "segregation_energy_eV": -0.82}}, {"form": "in place of Al, 1.0 Å from the plane", "such_places_per_nm2": 0.8, "r²SCAN": {"site_without_the_guest": {"neighbours": "1 O at a mean 1.75 Å", "Voronoi_volume_A3": 13.1}, "guest_to_neighbours_A": {"O": [1.67]}, "guest_Voronoi_volume_A3": 12.5, "largest_move_of_the_host_A": 0.2, "guest_Bader_charge_e": 1.27, "segregation_energy_eV": -0.82}}, {"form": "in place of Al, 3.3 Å from the plane", "such_places_per_nm2": 0.8, "r²SCAN": {"site_without_the_guest": {"neighbours": "8 Rh at a mean 2.55 Å and 5 Al at a mean 3.03 Å", "Voronoi_volume_A3": 13.0}, "guest_to_neighbours_A": {"Rh": [2.39, 2.43, 2.49, 2.5, 2.5, 2.52, 2.58, 2.6], "Al": [2.93, 2.97, 2.98, 3.11, 3.28]}, "guest_Voronoi_volume_A3": 12.5, "largest_move_of_the_host_A": 0.07, "guest_Bader_charge_e": 0.88, "segregation_energy_eV": -0.8}}, {"form": "in place of Al, 0.8 Å from the plane", "such_places_per_nm2": 0.8, "r²SCAN": {"site_without_the_guest": {"neighbours": "1 O at a mean 1.78 Å", "Voronoi_volume_A3": 13.8}, "guest_to_neighbours_A": {"O": [1.7]}, "guest_Voronoi_volume_A3": 13.0, "largest_move_of_the_host_A": 0.16, "guest_Bader_charge_e": 1.3, "segregation_energy_eV": -0.78}}, {"form": "in place of Al, 3.3 Å from the plane", "such_places_per_nm2": 0.8, "r²SCAN": {"site_without_the_guest": {"neighbours": "8 Rh at a mean 2.55 Å and 6 Al at a mean 3.04 Å", "Voronoi_volume_A3": 13.0}, "guest_to_neighbours_A": {"Rh": [2.35, 2.39, 2.5, 2.54, 2.54, 2.55, 2.55, 2.57], "Al": [2.97, 2.97, 3.01, 3.02, 3.17, 3.3]}, "guest_Voronoi_volume_A3": 12.5, "largest_move_of_the_host_A": 0.1, "guest_Bader_charge_e": 0.95, "segregation_energy_eV": -0.78}}, {"form": "in place of Al, 0.9 Å from the plane (the roomiest site)", "such_places_per_nm2": 0.8, "r²SCAN": {"site_without_the_guest": {"neighbours": "1 O at a mean 1.80 Å", "Voronoi_volume_A3": 14.4}, "guest_to_neighbours_A": {"O": [1.72]}, "guest_Voronoi_volume_A3": 13.2, "largest_move_of_the_host_A": 0.19, "guest_Bader_charge_e": 1.24, "segregation_energy_eV": -0.65}}, {"form": "off its site, 0.6 Å from the plane, towards the SiO2, with one Al site (the tightest) left empty 1.7 Å away", "such_places_per_nm2": 0.8, "r²SCAN": {"site_without_the_guest": {"neighbours": "4 O at a mean 1.86 Å", "Voronoi_volume_A3": 9.3}, "guest_off_that_site_A": 1.73, "guest_to_neighbours_A": {"O": [1.61, 1.7]}, "guest_Voronoi_volume_A3": 12.6, "largest_move_of_the_host_A": 0.31, "guest_Bader_charge_e": 2.28, "segregation_energy_eV": -0.18}}], "lowest_form": {"segregation_energy_eV": {"r²SCAN": -0.85, "PBEsol": -0.77, "RPBE": -0.75}, "agreement": "The methods agree on the sign. In r²SCAN, PBEsol and RPBE the interface binds the guest. They span 0.10 eV, or 12% of the largest."}, "cohesion": {"method": "The cell is parted between its two materials by 13 Å of vacuum, with a dipole correction, and relaxed. The change in the work of separation is the guest's energy on the faces less that in its lowest form at the interface (Rice and Wang's measure), so a positive one strengthens it and a negative one embrittles it. This is ideal brittle parting, with no plasticity, and it matters only as far as the guest gathers there. r²SCAN relaxed 2 of the potential's forms on the faces. The two materials stay joined at the cell's second interface.", "lab_check": "This sort missed its lab check, of the sign of a guest's effect on adhesion. With the guest in the lowest form that counted on either face, r²SCAN (in some cases r²SCAN+rVV10) had the right sign in 12 of 13 cases where it lowers a measured adhesion, and in 6 of 11 where it raises one (3 of 11 before we found values on oxides' faces unsound, and stopped counting them). With the guest kept on the wire's face those were 9 of 13 and 9 of 11. Most of the measurements are loose, and a bare face can be far more reactive than a real one.", "doubts": ["The bare oxygen-rich face is far more reactive than a real one, and the lowest way of pairing its oxygens wasn't searched for.", "Some of these results are doubtful; see the notes after them."], "with_the_guest_on_the_face_of_the_wire": {"form": "0.2 Å beneath the outermost plane of the face of RhAl, with one Al site left empty 3.0 Å away", "r²SCAN": {"site_without_the_guest": {"neighbours": "2 Rh at a mean 2.37 Å and 2 Al at a mean 2.83 Å"}, "guest_off_that_site_A": 2.98, "guest_to_neighbours_A": {"Rh": [2.24, 2.31, 2.31], "Al": [2.91]}, "largest_move_of_the_host_A": 0.14, "guest_Bader_charge_e": 0.82, "change_in_work_function_eV": 0.12}}, "with_the_guest_on_the_face_of_the_other_material": "No value is given. That parting may be the easier one.", "notes_on_the_results": {"doubts": ["In r²SCAN, PBEsol and RPBE, on the faces, the cell without the guest is magnetic, and the guest can change its moments.", "The clean RhAl parts more easily within itself, so this isn't where the joint would break, and its own atoms may also gain by staying on the other face.", "So its faces are metastable, and the value of a guest that disturbs them is unsure by up to about 2.0 eV."]}}, "structure": {"about": "The lowest form at the interface, relaxed in r²SCAN, in Å, from the guest outwards. The interface is normal to z.", "cell": [[0.0, 8.425, 0.0], [-14.893, 0.0, 0.0], [0.569, 0.2, 23.412]], "atoms": "Si 0.00 0.00 0.00; O -0.16 0.12 1.67; Rh 1.35 1.97 -0.40; Rh 1.40 -2.01 -0.42; Rh -1.50 1.96 -0.42; Rh -1.54 -2.11 -0.42; Rh 1.46 0.04 -2.40; Rh -1.51 0.00 -2.39; Si -1.31 -0.69 2.51; Al 2.94 0.09 -0.14; O -2.49 -0.97 1.43; Al -3.04 -0.04 -0.02; Al -0.03 -2.09 -2.37; Al -0.04 2.13 -2.40; O 3.11 -0.82 1.39; O 0.32 3.25 1.28; O -0.57 -2.00 3.10; Al -0.07 -4.14 -0.14; O -1.95 0.09 3.76; O 2.03 2.16 3.08; Al 2.93 -2.08 -2.37; Al 2.96 2.13 -2.28; Al -3.01 2.10 -2.33; Al -3.01 -2.09 -2.38; Al -0.02 0.01 -4.44; Si 1.42 3.53 2.47; Rh -4.50 1.98 -0.32; Si 4.15 -0.65 2.60; Rh 4.44 -2.15 -0.41; Rh 4.48 2.13 -0.26; O -2.54 2.63 3.42; Rh 4.43 0.03 -2.34; Rh 1.47 -4.20 -2.31; Rh -1.51 -4.20 -2.34; Rh -4.58 -2.06 -0.48; Rh -4.49 0.02 -2.39; O 2.58 -4.03 1.77; Al 2.99 -4.19 0.04; Rh 1.46 -2.09 -4.47; Rh 1.47 2.14 -4.46; O 3.43 0.05 3.86; Rh -1.52 -2.10 -4.48; Rh -1.52 2.13 -4.47; Si 2.49 1.30 4.36; Al -3.08 4.21 -0.13; Si -0.09 -2.91 4.34; Si -2.43 1.43 4.50; Al 2.96 0.02 -4.43; O -3.12 -4.01 1.60; O 1.13 0.88 5.16; Al -3.01 0.01 -4.43; O 4.73 2.14 1.99; O 0.66 4.23 3.72; Si -3.73 3.52 2.78; O 0.95 -2.18 5.35; O -4.88 2.54 2.18; O 5.62 -0.38 1.87; Al 5.94 0.05 0.06; Al -6.03 -0.07 0.01; O -1.35 1.76 5.64; Al -0.02 -4.20 -4.41; O 4.76 -2.13 3.17; O -4.92 -1.44 3.69; O -1.39 -3.28 5.22; O -6.12 0.18 1.89; Si 0.12 1.51 6.26; Rh 4.43 -4.21 -2.35; Rh -4.47 -4.22 -2.39; O -3.88 1.25 5.20; Rh 4.43 -2.09 -4.47; Rh 4.43 2.13 -4.48; Al 5.87 2.11 -2.38; Rh -4.49 2.11 -4.49; Rh -4.50 -2.10 -4.50; Rh 1.47 0.01 -6.54; Rh -1.51 0.01 -6.53; Al 5.92 -2.10 -2.39; Al -5.94 2.12 -2.38; O 3.41 2.09 5.43; Al 2.95 -4.20 -4.42; Al -5.99 -2.12 -2.44; Al -3.00 -4.21 -4.43; Al 6.21 -2.21 1.83; Al -0.01 2.12 -6.56; Al -0.03 -2.10 -6.59; O 3.41 -3.06 5.22; Al -6.46 2.00 1.74; Si 5.70 3.14 2.71; Si 2.29 -2.45 6.22; Si -6.32 -0.86 3.13; O -4.42 -4.04 3.96; O -1.72 -1.27 6.95; Si -4.86 -2.70 4.71; Si -2.31 -2.66 6.38; Si 4.86 -3.05 4.57; O -3.79 -2.34 5.85; Rh -6.06 -4.21 -0.14; Al 6.09 4.18 -0.13; Al 5.93 0.01 -4.45; O 0.61 2.95 6.77; O 2.80 -1.05 6.83; Al -5.99 0.01 -4.44; Al 2.96 -2.09 -6.59; O 6.11 -4.05 1.72; Al 2.94 2.12 -6.60; Al -3.01 -2.11 -6.60; Al -3.01 2.11 -6.60; O 0.02 0.55 7.56; Rh 7.39 -2.04 -0.45; Rh -7.45 2.01 -0.47; O 5.28 3.90 4.08; Rh -7.49 0.01 -2.42; Rh 1.46 -4.18 -6.53; Rh -1.51 -4.21 -6.53; Rh 4.44 0.02 -6.55; Rh -4.50 0.00 -6.54; O -7.24 -2.10 2.75; Si 4.75 1.89 6.31; O 5.99 1.51 5.33; Si -4.95 1.75 6.29; O 7.21 2.36 3.17; O -7.02 0.04 4.29; Si -0.90 -0.62 8.18; O 2.10 -3.48 7.45; O 5.99 -2.40 5.52; Al 5.91 -4.20 -4.45; Al -5.99 -4.21 -4.46; Al -0.04 0.01 -8.65; O -6.32 2.22 5.54; O 4.63 0.68 7.37; O -2.40 -3.73 7.59; O -6.30 -2.92 5.39; Si 3.73 -0.49 8.02; Si 7.42 1.53 4.65; O -4.40 3.03 7.12; Rh -7.48 4.19 -2.43; Si 1.35 3.65 8.02; Rh 4.44 -4.20 -6.56; Rh -7.48 2.11 -4.50; Rh -7.48 -2.10 -4.51; O -5.23 0.53 7.30; Rh -4.50 -4.21 -6.56; Rh 1.46 2.11 -8.63; Rh -1.49 2.10 -8.63; Rh -1.51 -2.12 -8.63; Rh 1.48 -2.09 -8.66; O 0.00 -1.73 8.90; Al 5.93 -2.10 -6.62; Al 5.94 2.12 -6.60; Al -3.01 -0.02 -8.62; Al -6.00 2.10 -6.59; Al 2.94 0.02 -8.69; Al -5.98 -2.10 -6.63; O 5.05 3.28 7.06; O 2.38 2.61 8.68; O -1.94 -0.03 9.29; O -2.52 2.48 8.90; Al -0.03 -4.22 -8.64; Si -3.42 3.64 8.24; O 2.84 0.09 9.21; O 4.65 -1.68 8.60; Rh -4.51 2.07 -8.62; Rh 4.44 -2.10 -8.66; Rh -7.48 0.00 -6.57; Rh 4.44 2.13 -8.65; Rh -4.50 -2.10 -8.69; O 0.30 4.11 9.17; Si 7.37 -2.55 6.37; Al -3.01 -4.21 -8.64; Al 2.92 -4.21 -8.68; Si -6.11 -0.53 8.14; O -7.22 -1.17 7.15; O -5.15 -1.69 8.73; Si 2.56 1.53 9.89; Si -2.43 1.32 10.00; Si 0.00 -2.94 9.97; Al 5.93 0.00 -8.66; Al -5.99 0.00 -8.70; Rh 1.39 -0.02 -10.62; Rh -1.59 -0.21 -10.60; Rh -7.48 -4.19 -6.56; Si 6.15 3.71 8.16; O 1.22 1.37 10.80; Al 0.02 -2.08 -10.79; O 7.22 -3.73 7.45; O -4.28 -4.05 9.40; O -1.41 -3.03 10.77; Al -2.95 2.10 -10.69; O 6.90 2.37 8.64; Al -5.99 -4.23 -8.67; Al 5.94 -4.20 -8.73; Si -4.88 -2.68 9.97; Si 5.07 -2.50 9.94; O -1.38 1.75 11.22; Rh 1.33 4.04 -10.62; Al 2.96 2.11 -10.87; Al 2.89 -2.04 -10.91; O 1.12 -2.65 11.11; Rh 4.45 -0.07 -10.59; Rh -4.44 -0.06 -10.62; Al -0.22 2.02 -11.33; O -3.83 1.19 10.80; Rh -1.53 -4.30 -10.60; O -6.80 0.21 9.38; O 5.48 -3.99 9.42; Rh -7.49 2.13 -8.65; O 3.76 2.00 10.84; Rh -7.47 -2.13 -8.70; O -3.87 -2.00 11.11; Al -2.87 -2.25 -11.40; O 3.87 -2.71 11.02; Rh -4.49 4.03 -10.60; Rh 4.37 -4.23 -10.63; O -6.13 2.56 10.49; Al 5.90 2.20 -10.80; O 6.26 -1.77 10.72; Si 7.58 1.65 9.91; Al -5.95 -2.07 -10.96; Al 6.01 -2.15 -10.99; O -6.12 -2.79 11.01; Rh -7.48 -0.04 -10.62; O 6.57 1.40 11.16; Al -5.61 1.99 -11.62; Rh -7.37 4.09 -10.69"}, "run_times": ["relaxations with the learned potential PET-MAD, which propose the guest's sites, 3 runs (128 to 224 atoms): 51 to 654 s each on 16 vCPUs (AMD EPYC, Intel Xeon).", "r²SCAN relaxation, 2 runs (128 atoms): 85 to 124 s each on 8 vCPUs (AMD EPYC).", "r²SCAN single point, with a search for lower electronic states, in the DFT code, 4 runs (128 to 224 atoms): 39 to 127 s each on one H200.", "r²SCAN single point, with a search for lower electronic states, in the DFT code (128 atoms): 349 s on 16 vCPUs (Intel Xeon).", "PBEsol stresses of the perfect crystal, for its lattice, in the DFT code (2 atoms): 10 s on 16 vCPUs (AMD EPYC).", "PBEsol single point, with a search for lower electronic states, in the DFT code, 2 runs (128 to 224 atoms): 108 to 496 s each on 16 vCPUs (AMD EPYC, Intel Xeon).", "PBEsol single point, with a search for lower electronic states, in the DFT code, 3 runs (128 to 224 atoms): 21 to 78 s each on one H200.", "RPBE stresses of the perfect crystal, for its lattice, in the DFT code (2 atoms): 8 s on 16 vCPUs (AMD EPYC).", "RPBE single point, with a search for lower electronic states, in the DFT code (128 atoms): 124 s on 16 vCPUs (Intel Xeon).", "RPBE single point, with a search for lower electronic states, in the DFT code, 3 runs (128 to 224 atoms): 27 to 73 s each on one H200.", "r²SCAN relaxation, 2 runs (224 atoms): 18 to 46 s each on one H200.", "r²SCAN relaxation, 18 runs (224 atoms): 173 to 1,279 s each on 16 vCPUs (AMD EPYC, AMD EPYC 9755, Intel Xeon).", "r²SCAN single point, with a search for lower electronic states, in the DFT code, 8 runs (224 atoms): 432 to 2,583 s each on 32 vCPUs (AMD EPYC 9755, Intel Xeon).", "RPBE single point, with a search for lower electronic states, in the DFT code, in which at least one calculation stopped for want of memory: 163 s on 16 vCPUs (Intel Xeon).", "RPBE single point, with a search for lower electronic states, in the DFT code (224 atoms): 429 s on 32 vCPUs (Intel Xeon).", "r²SCAN relaxation, in which at least one calculation stopped for want of memory: 1,320 s on 16 vCPUs (Intel Xeon).", "r²SCAN relaxation (224 atoms): 1,079 s on 32 vCPUs (AMD EPYC 9755).", "r²SCAN relaxation, 2 runs (224 atoms): 29 to 47 s each on one H100.", "r²SCAN single point, with a search for lower electronic states, in the DFT code, 3 runs (224 atoms): 121 to 133 s each on one H100.", "PBEsol single point, with a search for lower electronic states, in the DFT code, 2 runs (224 atoms): 65 to 72 s each on one H100.", "RPBE single point, with a search for lower electronic states, in the DFT code, 2 runs (224 atoms): 75 to 101 s each on one H100."]}